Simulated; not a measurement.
{"formula": "LiRhTiO4", "space_group": "Imma", "property": "orbital make-up of the electronic states", "method": {"name": "r²SCAN, with Löwdin's projections of the states", "program": "our DFT code", "known_error": "In our tests on 61 crystals, our DFT code and VASP agreed within 0.05 eV on a centre and 1 point on a share nine times in ten, but another choice of orbitals often changes a share by 10 to 60% of itself, and typically moves a centre by 0.1 eV, or by 0.3 for an early metal's d and 0.7 for a metal's p."}, "notes": ["Our DFT code projects the states on free atoms' orbitals, made orthogonal by Löwdin's method, and our own script averages over energy, so counts and shares are approximate.", "A shell's centre is the mean energy of the middle 80% of its filled states, over all its element's atoms, and its marks are the means around their 10% and 90% points. Its count includes its share of the bonds, so a formally empty shell has one too.", "What a shell has below the lowest energy that is counted, as in the 2s bands of N, O and F, is left out, so its count can be short.", "Energies are from the valence-band top, and states are counted down to −12 eV. A shell may have gaps between its marks, so its centre is a mean and needn't be a level. Weight in a distant band can pull a mark far out, and the centre too.", "The shares of the highest filled and the lowest empty state are means over any states that are degenerate with them. Those within 0.3 eV can differ, since a flatter band nearby can outweigh that state.", "The rest of the states lies in shells that aren't named, such as most elements' outer s, or in no orbital, as between the atoms. Most metals' empty p shells aren't projected on, so their neighbours' counts and shares take in part of that weight.", "The remaining notes are on the crystal's structure and ground state.", "In our tests on compounds of Rh, Ir, Pd, Pt or Au with oxygen or a halogen, the gap in r²SCAN was typically 30 to 50% narrower than HSE06's, which may itself be too wide."], "values": {"filled_shells": {"Rh 4d": {"electrons_per_atom": 7.3, "centre_eV": -2.6, "lower_mark_eV": -6.2, "upper_mark_eV": -0.5}, "Ti 3d": {"electrons_per_atom": 1.9, "centre_eV": -5.03, "lower_mark_eV": -6.4, "upper_mark_eV": -2.4}, "O 2p": {"electrons_per_atom": 4.9, "centre_eV": -4.38, "lower_mark_eV": -6.2, "upper_mark_eV": -2.0}}, "shares_within_0.3_eV_of_the_valence_band_top_percent": {"Rh 4d": 60, "O 2p": 37, "Ti 3d": 1, "the rest": 2}, "shares_within_0.3_eV_of_the_conduction_band_bottom_percent": {"Ti 3d": 70, "Rh 4d": 16, "O 2p": 11, "the rest": 3}, "shares_of_the_highest_filled_state_percent": {"Rh 4d": 58, "O 2p": 41, "the rest": 1}, "shares_of_the_lowest_empty_state_percent": {"Ti 3d": 81, "O 2p": 14, "the rest": 5}}, "structure": {"cell": {"a": 5.918, "b": 6.11, "c": 8.186}, "sites": [["Li", "4e", 0, 0.25, 0.6296], ["Rh", "4a", 0, 0, 0], ["Ti", "4c", 0.25, 0.25, 0.25], ["O", "8h", 0, 0.0346, 0.2504], ["O", "8i", 0.2295, 0.25, 0.0106]], "relaxed_in": "r²SCAN", "starting_structure": "a calculated one from the Materials Project"}, "ground_state": {"method": "r²SCAN", "program": "our DFT code", "energy_above_hull_meV_per_atom": 0, "magnetic_order": "none"}, "run_times": {"this_property": ["Our DFT code, r²SCAN single point with density of states (14 atoms, 6×6×6 k-mesh, 13×13×13 k-mesh for the density of states): 28 s on 16 vCPUs (Intel Xeon)."]}}